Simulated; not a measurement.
{"series": "H₂O through sheets with a divacancy", "what_changes": "the sheet", "about": "These values are gathered from the members' own records, and the series may have further members that aren't given here. A pair of members is compared in the methods that have both. The methods disagree on it if two put it in opposite orders, each by more than any stated margin, and it's otherwise too close to tell if one is within that margin. Signs are counted likewise. A percentage is null where the mean size is within the margin. Agreement between methods doesn't show that they're right.", "quantities": [{"quantity": "the lowest unbonded minimum that was found at the opening before any hump of the way through, from above, over the free gas and the empty sheet (negative where it binds), in eV", "methods_and_checks": ["Plane-wave PAW DFT in VASP 6.6.1, on a neutral, free-standing sheet. r²SCAN+rVV10 (in TaS₂ and NbS₂, rev-vdW-DF2) relaxed the minima and paths, which the learned potential PET-MAD-S 1.6 proposed, and the other functionals are single points at its structures. Energies are static, with no zero-point terms. This kind missed four of its five marks against measurements, in r²SCAN+rVV10, one of them only for want of two rates. The barriers out of bilayer silica's cage for Ar, Kr and Xe are 1% under, 11% over and 22% over those that we infer from release temperatures on Ru (Zhong et al., Adv. Funct. Mater. 29, 1806583), so their rise from Ar to Xe is 57% too steep. Ten wells on graphene are 19% deeper in all than values scaled from graphite's, and neon's twice as deep. Three wells' heights are within 4%. Of twelve measured limits on rates through perfect sheets, ten are met, and for two we have no rate. We found no measured barrier for a known vacancy, boundary or hole, so those are unchecked. The search can miss a lower path or minimum. Eight random cases were searched again, harder and from another seed: seven gave the same within 2 meV, and one a top 16% higher. In cells 1.8 times as large, three cases on graphene and h-BN had tops and wells within 7%. The other functionals are at the main one's lattice constant, so part of their spread is strain. In graphene and h-BN, RPBE gains about 0.8 eV for each Å by which the sheet's bonds lengthen in all, which can be most of a low barrier, and rev-vdW-DF2 a third of that. On the chalcogenides that turns the relaxations' noise into up to 0.01 eV, or all of helium's well. "], "members": [{"member": "graphene", "r²SCAN+rVV10": -0.181, "HSE06+D3(BJ)": -0.14, "rev-vdW-DF2": -0.141, "RPBE+D3(0)": -0.157}, {"member": "monolayer h-BN", "r²SCAN+rVV10": -0.272, "HSE06+D3(BJ)": -0.198, "rev-vdW-DF2": -0.215, "RPBE+D3(0)": -0.206}], "agreement": {"margin": 0.02, "all methods": {"on_each_member's_sign": {"agree": 2, "disagree": 0}, "on_each_pair's_order": {"agree": 1, "disagree": 0}}, "HSE06+D3(BJ) against r²SCAN+rVV10": {"on_each_member's_sign": {"agree": 2, "disagree": 0}, "on_each_pair's_order": {"agree": 1, "disagree": 0}, "mean_difference": 0.0575, "mean_absolute_difference_as_percent_of_the_mean_size": 25.4, "mean_absolute_difference_in_changes_between_members_as_percent_of_their_mean_size": 36.3}, "rev-vdW-DF2 against r²SCAN+rVV10": {"on_each_member's_sign": {"agree": 2, "disagree": 0}, "on_each_pair's_order": {"agree": 1, "disagree": 0}, "mean_difference": 0.0485, "mean_absolute_difference_as_percent_of_the_mean_size": 21.4, "mean_absolute_difference_in_changes_between_members_as_percent_of_their_mean_size": 18.7}, "RPBE+D3(0) against r²SCAN+rVV10": {"on_each_member's_sign": {"agree": 2, "disagree": 0}, "on_each_pair's_order": {"agree": 1, "disagree": 0}, "mean_difference": 0.045, "mean_absolute_difference_as_percent_of_the_mean_size": 19.9, "mean_absolute_difference_in_changes_between_members_as_percent_of_their_mean_size": 46.2}}}]}